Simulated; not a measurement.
{"formula": "Rb3Ta2BS11", "space_group": "Cc", "property": "relaxed structure and formation energy", "method": {"name": "r²SCAN+rVV10", "program": "dft"}, "notes": ["A learned potential took the relaxation's first steps, and DFT finished it. No distortion of lower symmetry was looked for, except any that an order of spins or orbitals brings, so the crystal may be unstable against one.", "The values with spin–orbit coupling rest on a further run, with no atom moved. All the others leave it out.", "The hull is built from a list of measured and predicted phases of these elements, in the same method. Most of those were relaxed by a learned potential and then loosely by DFT, which in a few left the potential's cell as it was.", "In our tests the cohesive energies of 22 transition metals missed by 0.4 eV per atom on average, and a compound carries its elements' errors in proportion.", "A label such as Rb1 counts that element's sites, in the structure's order.", "Our list of phases has no other structure of this formula, so none was compared.", "The gap in r²SCAN+rVV10 is typically 20 to 30% too narrow, by our tests."], "values": {"formation_energy_eV_per_atom": -1.042, "energy_above_hull_meV_per_atom": 1, "cohesive_energy_eV_per_atom": 4.53, "band_gap_eV": 2.15, "gap_is_direct": false, "least_direct_gap_eV": 2.16, "density_g_per_cm3": 3.75, "volume_Å3_per_atom": 25.6, "magnetic_order": "none", "formation_energy_with_spin_orbit_eV_per_atom": -1.039, "band_gap_with_spin_orbit_eV": 2.12, "least_direct_gap_with_spin_orbit_eV": 2.13, "dimensions_of_bonding": 3, "is_polar": true, "nearest_neighbours_Å": {"B–S": 1.81, "S–S": 2.07, "Ta–S": 2.21, "Rb–S": 3.25}, "neighbours": {"Rb1": "12 S at 3.25 to 4.16 Å and 2 Ta at 4.03 and 4.08 Å [1 more S at 4.38 Å]", "Rb2": "10 S at 3.38 to 4.00 Å [2 more S at 4.21 to 4.24 Å]", "Rb3": "10 S at 3.32 to 4.02 Å [1 more S at 4.28 Å]", "Ta1": "7 S at 2.21 to 2.77 Å [distorted TaS₇ pentagonal bipyramid]", "Ta2": "7 S at 2.23 to 2.81 Å [distorted TaS₇ pentagonal bipyramid]", "B": "3 S (2 at 1.81 and 1 at 1.86 Å)", "S1 and S4": "1 Ta at 2.21 to 2.23 Å and 4 Rb at 3.28 to 3.66 Å", "S2 and S8": "1 S at 2.08 to 2.09 Å, 1 Ta at 2.43 to 2.47 Å (S–S–Ta 66 to 67°) and 2 Rb at 3.31 to 3.43 Å", "S3": "1 B at 1.81 Å, 1 Ta at 2.54 Å (B–S–Ta 116°) and 2 Rb at 3.38 and 3.42 Å", "S5": "1 S at 2.09 Å, 2 Ta at 2.47 and 2.81 Å and 4 Rb at 3.42 to 4.02 Å", "S6": "1 S at 2.07 Å, 2 Ta at 2.46 and 2.77 Å and 2 Rb at 3.46 and 3.54 Å", "S7": "1 S at 2.07 Å, 1 Ta at 2.44 Å (S–S–Ta 65°) and 3 Rb (1 at 3.25, 1 at 3.42 and 1 at 3.92 Å)", "S9": "1 S at 2.08 Å, 2 Ta at 2.52 and 2.61 Å and 2 Rb at 3.66 and 4.00 Å", "S10": "1 B at 1.81 Å, 1 Ta at 2.51 Å (B–S–Ta 77°) and 3 Rb (1 at 3.62, 1 at 3.95 and 1 at 4.11 Å)", "S11": "1 B at 1.86 Å, 1 Ta at 2.54 Å (B–S–Ta 76°) and 3 Rb (1 at 3.38, 1 at 3.61 and 1 at 3.64 Å)"}, "shortest_distances_of_other_pairs_Å": {"Ta–B": 2.75, "Ta–Ta": 3.51, "Rb–B": 3.63}, "lowest_mixture_of_other_formulas": [{"formula": "RbTaS5", "space_group": "P2_1/c", "share_of_atoms": 0.412, "formation_energy_eV_per_atom": -0.972, "structure_is_by_analogy": true}, {"formula": "RbBS3", "space_group": "P2_1/c", "share_of_atoms": 0.294, "formation_energy_eV_per_atom": -0.856, "structure_is_from": "the Materials Project"}, {"formula": "RbTaS3", "space_group": "Pnma", "share_of_atoms": 0.294, "formation_energy_eV_per_atom": -1.33, "structure_is_by_analogy": true}], "energy_above_that_mixture_meV_per_atom": 1}, "structure": {"cell": {"a": 14.204, "b": 12.931, "c": 9.592, "beta": 98.87}, "sites": [["Rb", "4a", 0, 0.0643, 0], ["Rb", "4a", 0.1261, 0.4068, 0.742], ["Rb", "4a", 0.2679, 0.0775, 0.6877], ["Ta", "4a", 0.1935, 0.2319, 0.2675], ["Ta", "4a", 0.3871, 0.2922, 0.094], ["B", "4a", 0.4773, 0.1825, 0.9072], ["S", "4a", 0.0355, 0.1615, 0.6832], ["S", "4a", 0.0943, 0.2972, 0.0574], ["S", "4a", 0.0971, 0.3575, 0.3924], ["S", "4a", 0.1311, 0.0861, 0.3322], ["S", "4a", 0.2064, 0.203, 0.0169], ["S", "4a", 0.2995, 0.4069, 0.2332], ["S", "4a", 0.299, 0.4506, 0.0252], ["S", "4a", 0.3216, 0.2619, 0.4692], ["S", "4a", 0.3652, 0.175, 0.3082], ["S", "4a", 0.4091, 0.2947, 0.8394], ["S", "4a", 0.4141, 0.1059, 0.0278]], "relaxed_in": "r²SCAN+rVV10", "before_relaxation": {"source": "a guess, made by putting other elements into another crystal's structure, and relaxing or resizing it with learned potentials", "space_group": "Cc", "cell": {"a": 14.514, "b": 13.309, "c": 9.735, "beta": 97.49}, "sites": [["Rb", "4a", 0, 0.0626, 0], ["Rb", "4a", 0.1274, 0.4087, 0.7448], ["Rb", "4a", 0.2767, 0.0817, 0.6986], ["Ta", "4a", 0.199, 0.2277, 0.2646], ["Ta", "4a", 0.3925, 0.2893, 0.092], ["B", "4a", 0.4887, 0.1824, 0.9094], ["S", "4a", 0.0343, 0.1598, 0.681], ["S", "4a", 0.1058, 0.2856, 0.0532], ["S", "4a", 0.1057, 0.3543, 0.3868], ["S", "4a", 0.1377, 0.0856, 0.3297], ["S", "4a", 0.2175, 0.1949, 0.0196], ["S", "4a", 0.3006, 0.4019, 0.2229], ["S", "4a", 0.3029, 0.4389, 0.017], ["S", "4a", 0.3218, 0.2611, 0.4604], ["S", "4a", 0.3672, 0.1758, 0.3037], ["S", "4a", 0.4208, 0.2904, 0.8433], ["S", "4a", 0.4281, 0.1082, 0.0311]]}}, "notes_on_the_results": {"notes": ["Through its 7 S, Ta1 shares a face with 1 Ta, and a corner with 1 B. Through its 7 S, Ta2 shares a face with 1 Ta, and an edge with 1 B. Through its 3 S, B shares an edge with 1 Ta, and a corner with 1 Ta. That count leaves out Rb.", "The formation energy is relative to bcc Rb, bcc Ta, α-rhombohedral B and orthorhombic S₈.", "The relaxed crystal is itself among the listed phases, one built by analogy with a form of Rb₃Ta₂AsS₁₁.", "No moments survive from a start with parallel spins.", "The band gap is indirect, from Γ to a point near k = (0, 0.54, 0). At their nearest, the two edges' k-points lie 0.26 Å⁻¹ apart. The least direct gap lies at a point near k = (0, 0.5, 0). Here k is in the reciprocal axes of the conventional cell."], "on_the_method": {"known_error": "On compounds with a large volume per atom in our tests, it missed measured formation enthalpies by 0.06 eV per atom and volumes by 1.7% on average. Its competing phases and elements may have used any of our builds. Put on one zero, their energies agreed within 0.13 meV per atom in nine of ten, but about one magnetic run in fifty ended in another state."}}, "run_times": {"relaxation_and_ground_state": ["The learned potential PET-MAD, first guess at the structure, which DFT may not use (34 atoms): 11 s on 4 vCPUs (AMD EPYC).", "r²SCAN+rVV10 single point, 2 runs (34 atoms): 31 s (48 k-points) and 43 s (12 k-points, spin-polarised) on 16 vCPUs (Intel Xeon).", "r²SCAN+rVV10 single point (34 atoms, 8 k-points): 33 s on 4 vCPUs (Intel Xeon).", "r²SCAN+rVV10 relaxation (34 atoms, 12 k-points, 8 steps): 34 s on 16 vCPUs (Intel Xeon).", "r²SCAN+rVV10 single point with band energies, 2 runs (34 atoms, 12 k-points): 15 s (bands at 15 k-points) and 85 s (bands at 59 k-points) on 16 vCPUs.", "r²SCAN+rVV10+SOC single point with band energies (34 atoms, 8 k-points, bands at 11 k-points): 51 s on 16 vCPUs (Intel Xeon).", "Together these used 72 vCPU-minutes."]}}